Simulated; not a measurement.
{"formula": "InAl3Sb4", "space_group": "P-43m", "property": "self-trapping of a carrier as a small polaron", "of": {"carrier": "electron"}, "method": {"name": "r²SCAN+rVV10 supercell at one k-point, searched from several distortions in PBEsol, with the carrier's self-interaction avoided by taking its energy from an orbital of the distorted, neutral cell and its forces from a run with a twentieth of it", "program": "VASP 6.6.1, with our DFT code for the permittivities", "known_error": "In 34 cases in oxides and halides, of which only three were free holes, it agreed with measurement on whether a carrier traps itself."}, "notes": ["A starting distortion around a single atom was calculated for In and Al, and for no other element.", "The values leave out spin–orbit coupling.", "The remaining notes are on the crystal's structure and ground state.", "Without spin–orbit coupling, a narrow gap in r²SCAN+rVV10 of a compound of Sb, Te, Hg or Tl can be too wide as well as too narrow.", "With spin–orbit coupling a gap in r²SCAN+rVV10 is usually too narrow, so it needn't be nearer the real one than the gap without."], "structure": {"cell": {"a": 6.245}, "sites": [["In", "1a", 0, 0, 0], ["Al", "3c", 0, 0.5, 0.5], ["Sb", "4e", 0.2582, 0.2582, 0.2582]], "relaxed_in": "r²SCAN+rVV10", "starting_structure": "an ordered model of a disordered alloy, made by putting other elements into a structure from the Materials Project or the Crystallography Open Database and relaxing it with the learned potential PET-OMat"}, "values": {"trapping_energy_eV": 0.0}, "ground_state": {"method": "r²SCAN+rVV10", "program": "our DFT code", "energy_above_hull_meV_per_atom": 6, "magnetic_order": "none"}, "notes_on_the_results": {"notes": ["The supercell has 48 atoms, and its images lie 10.8 Å apart. In that cell, at one mean-value k-point, away from Γ, VASP relaxed two starting distortions with PBEsol, in which none bound the electron, and then the likeliest of them with r²SCAN+rVV10. In r²SCAN+rVV10, at that k-point, the undistorted cell's lowest empty orbital is 39% on Sb, 32% on Al and 30% on In, counting only what lies within spheres about the atoms, which would miss much of it if it is s-like.", "No self-trapped electron was found. From the likeliest starting structure it spread too far to count as localised in both functionals, even when the forces that it exerts on the atoms were artificially increased. So the trapping energy is given as 0. A large polaron, wider than the cell, isn't ruled out."]}, "run_times": {"this_property": ["Our DFT code, r²SCAN single point, 2 runs (8 atoms): 6 s (54 k-points) and 9 s (256 k-points) on 4 vCPUs (AMD EPYC).", "Our DFT code, r²SCAN single point with band energies, 2 runs (8 atoms, 54 k-points): 7 s (bands at 19 k-points) and 7 s (bands at 2 k-points) on 4 vCPUs (AMD EPYC).", "Our DFT code, r²SCAN DFPT Γ-point phonons, permittivity and Born charges with their ground state (8 atoms, 5×5×5 k-mesh, 7×7×7 k-mesh for the density and further k-points of its own for the field's response): 38 s on 16 vCPUs (AMD EPYC)."]}}